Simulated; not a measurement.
{"formula": "ZrTaMn2", "space_group": "P4/mmm", "property": "Bader charges", "method": {"name": "r²SCAN, with Bader's analysis of the density", "program": "our DFT code", "known_error": "In our tests on over 100 crystals, our DFT code's and VASP's mean charges of an element differed by 0.01 e in the median, and by about 0.3 e at most, in perchlorates, where our DFT code's match a calculation with all the electrons."}, "notes": ["A Bader charge is not an oxidation state: in a salt it's usually smaller, and in an alloy it also counts how the atoms share the space.", "Our own script averages the atoms' charges, and gives any maximum of the density on a bond between two like atoms of a non-metal or metalloid to those atoms.", "Electrons between the atoms, as in an electride, count as an atom's unless the density has a maximum there.", "The values leave out spin–orbit coupling.", "The remaining notes are on the crystal's structure and ground state.", "r²SCAN can give a metal moments that are too large, or that the real one lacks, and can choose the wrong order."], "caution": "The crystal's structure or ground state is in some doubt; see the notes after the results.", "values": {"mean_charges_e": {"Zr": 1.18, "Ta": 0.64, "Mn": -0.91}, "mean_basin_volumes_Å3": {"Zr": 13.9, "Ta": 15.3, "Mn": 15.6}}, "structure": {"cell": {"a": 3.102, "c": 6.258}, "sites": [["Zr", "1a", 0, 0, 0], ["Ta", "1b", 0, 0, 0.5], ["Mn", "2h", 0.5, 0.5, 0.2643]], "relaxed_in": "r²SCAN", "starting_structure": "a calculated one from the Alexandria database"}, "ground_state": {"method": "r²SCAN", "program": "our DFT code", "energy_above_hull_meV_per_atom": 153, "magnetic_order": "ferromagnetic", "kind_of_order_is_decided_in_this_method": false}, "notes_on_the_results": {"notes": ["The remaining notes are on the crystal's structure and ground state.", "Another structure of this formula, one built by analogy with a form of ZrTaTc₂, in space group I4/mmm, lies 6 meV per atom below the crystal.", "The magnetic order is undecided, since the lowest states are too close to rank with confidence."]}, "run_times": {"this_property": ["Our DFT code, r²SCAN single point with Bader charges (4 atoms, 3,388 k-points, spin-polarised): 89 s on 4 vCPUs (AMD EPYC)."]}}